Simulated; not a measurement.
{"formula": "Rb2RuO2F4", "space_group": "C2/m", "property": "relaxed structure and formation energy", "method": {"name": "r²SCAN", "program": "our DFT code", "known_error": "On oxides and halides in our tests, it missed measured formation enthalpies by 0.07 eV per atom and volumes by 1% on average. Its competing phases and elements may have used any of our builds. Put on one zero, their energies agreed within 0.13 meV per atom in nine of ten, but about one magnetic run in fifty ended in another state."}, "notes": ["A learned potential took the relaxation's first steps, and DFT finished it. No distortion of lower symmetry was looked for, except any that an order of spins or orbitals brings, so the crystal may be unstable against one.", "The hull is built from a list of measured and predicted phases of these elements, in the same method. Most of those were relaxed by a learned potential and then loosely by DFT, which in a few left the potential's cell as it was.", "In our tests the cohesive energies of 22 transition metals missed by 0.4 eV per atom on average, and a compound carries its elements' errors in proportion.", "The formation energy is relative to bcc Rb, hcp Ru, O₂ molecules and F₂ molecules.", "Our list of phases has no other structure of this formula, so none was compared.", "The gap in r²SCAN is typically 20 to 30% too narrow, by our tests."], "values": {"formation_energy_eV_per_atom": -2.159, "energy_above_hull_meV_per_atom": 0, "cohesive_energy_eV_per_atom": 4.05, "band_gap_eV": 1.44, "gap_is_direct": false, "least_direct_gap_eV": 1.45, "density_g_per_cm3": 4.32, "volume_Å3_per_atom": 16.22, "magnetic_order": "none", "dimensions_of_bonding": 3, "is_polar": false, "nearest_neighbours_Å": {"Ru–O": 1.71, "Ru–F": 1.98, "Rb–F": 2.94}, "neighbours": {"Rb": "8 F (4 at 2.94, 2 at 2.98 and 2 at 3.00 Å) and 4 O (1 at 3.05, 2 at 3.08 and 1 at 3.30 Å) [RbF₈O₄ anticuboctahedron]", "Ru": "2 O at 1.71 Å (180° apart) and 4 F at 1.98 Å [RuO₂F₄ octahedron, uneven bonds, angles 86 to 94°]", "O": "1 Ru at 1.71 Å and 4 Rb (1 at 3.05, 2 at 3.08 and 1 at 3.30 Å)", "F": "1 Ru at 1.98 Å and 4 Rb (2 at 2.94, 1 at 2.98 and 1 at 3.00 Å)"}, "shortest_distances_of_other_pairs_Å": {"Rb–Ru": 3.71, "Rb–Rb": 3.79}, "lowest_mixture_of_other_formulas": [{"formula": "Rb2RuF6", "space_group": "P-3m1", "share_of_atoms": 0.6, "formation_energy_eV_per_atom": -2.604, "structure_is_from": "OQMD"}, {"formula": "RbRuO4", "space_group": "I4_1/a", "share_of_atoms": 0.267, "formation_energy_eV_per_atom": -1.221, "structure_is_by_analogy": true}, {"formula": "RbF", "space_group": "Fm-3m", "share_of_atoms": 0.089, "formation_energy_eV_per_atom": -2.87, "structure_is_from": "the Materials Project"}, {"formula": "O2", "space_group": "C2/m", "share_of_atoms": 0.044, "formation_energy_eV_per_atom": -0.028, "structure_is_from": "the Materials Project"}], "energy_above_that_mixture_meV_per_atom": -14}, "structure": {"cell": {"a": 10.044, "b": 6.096, "c": 4.77, "beta": 90.79}, "sites": [["Rb", "4i", 0.3395, 0, 0.7041], ["Ru", "2a", 0, 0, 0], ["O", "4i", 0.131, 0, 0.2338], ["F", "8j", 0.0886, 0.2366, 0.7887]], "relaxed_in": "r²SCAN", "before_relaxation": {"source": "a calculated one from the Alexandria database", "space_group": "C2/m", "cell": {"a": 10.259, "b": 6.238, "c": 4.917, "beta": 91.33}, "sites": [["Rb", "4i", 0.3392, 0, 0.7038], ["Ru", "2a", 0, 0, 0], ["O", "4i", 0.1295, 0, 0.2355], ["F", "8j", 0.0893, 0.235, 0.7941]]}}, "repeats": [{"of": "relaxation and ground state", "report": ["VASP relaxed Rb₂RuO₂F₄ again in r²SCAN, from our DFT code's structure but with its own starting spins, with VASP's own PAW files and energies of the elements. Our DFT code's values are in brackets.", "It has space group C2/m, with a = 10.052 Å (10.044 Å), b = 6.098 Å (6.096 Å), c = 4.769 Å (4.770 Å), β = 90.78° (90.79°), and no atom shifted by more than 0.006 Å within the cell.", "Formation energy: −2.170 eV per atom (−2.159).", "Volume: 16.24 Å³ per atom (16.22).", "Gap: 1.43 eV (1.44)."], "run_times": {"this_calculation": ["The learned potential PET-OMat, finite-difference Hessian to precondition DFT's relaxation (9 atoms): 10 s on 4 vCPUs (AMD EPYC)."]}}], "notes_on_the_results": {"notes": ["The relaxed crystal is itself among the listed phases, one from Alexandria.", "No moments survive from a start with parallel spins.", "The band gap is indirect, from a point near k = (0.04, 0.46, −0.3) to the zone-boundary point k = (0.5, 0.5, −0.5). The least direct gap lies at the zone-boundary point k = (0.5, 0.5, −0.5). Here k is in the reciprocal axes of the conventional cell."]}, "run_times": {"relaxation_and_ground_state": ["The learned potential PET-MAD, first guess at the structure, which DFT may not use (9 atoms): 14 s on 4 vCPUs (Intel Xeon).", "Our DFT code, r²SCAN single point, 2 runs (9 atoms): 8 s (72 k-points, spin-polarised) and 15 s (256 k-points) on 4 vCPUs (Intel Xeon).", "Our DFT code, r²SCAN relaxation (9 atoms, 72 k-points, 5 steps): 12 s on 4 vCPUs (Intel Xeon).", "Our DFT code, r²SCAN single point with band energies, 2 runs (9 atoms, 72 k-points): 11 s (bands at 122 k-points) and 11 s (bands at 38 k-points) on 4 vCPUs (Intel Xeon).", "Together these used 4.7 vCPU-minutes."]}}